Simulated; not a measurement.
{"formula": "InGa", "space_group": "Pmmm", "property": "orbital make-up of the electronic states", "method": {"name": "r²SCAN, with Löwdin's projections of the states", "program": "our DFT code", "known_error": "In our tests on 61 crystals, our DFT code and VASP agreed within 0.05 eV on a centre and 1 point on a share nine times in ten, but another choice of orbitals often changes a share by 10 to 60% of itself, and typically moves a centre by 0.1 eV, or by 0.3 for an early metal's d and 0.7 for a metal's p."}, "notes": ["Our DFT code projects the states on free atoms' orbitals, made orthogonal by Löwdin's method, and our own script averages over energy, so counts and shares are approximate.", "A shell's centre is the mean energy of the middle 80% of its filled states, over all its element's atoms, and its marks are the means around their 10% and 90% points. Its count includes its share of the bonds, so a formally empty shell has one too.", "Energies are from the Fermi level, and states are counted down to −17 eV. A shell may have gaps between its marks, so its centre is a mean and needn't be a level. Weight in a distant band can pull a mark far out, and the centre too.", "Densities of states are of both spins, and are converged to about 5%, except beside narrow peaks and in dips. Those at the Fermi level are averaged over about 0.1 eV, so beside a steep edge they take in its tail.", "The rest of the states lies in shells that aren't named, such as most elements' outer s, or in no orbital, as between the atoms.", "These states are calculated without spin–orbit coupling, which would split In 5p."], "values": {"filled_shells": {"In 5s": {"electrons_per_atom": 1.2, "centre_eV": -4.64, "lower_mark_eV": -9.1, "upper_mark_eV": -1.0}, "In 5p": {"electrons_per_atom": 1.7, "centre_eV": -4.17, "lower_mark_eV": -8.7, "upper_mark_eV": -0.7}, "Ga 4s": {"electrons_per_atom": 1.4, "centre_eV": -4.98, "lower_mark_eV": -9.1, "upper_mark_eV": -1.1}, "Ga 4p": {"electrons_per_atom": 1.7, "centre_eV": -3.73, "lower_mark_eV": -8.4, "upper_mark_eV": -0.6}}, "states_at_the_fermi_level_per_eV_per_atom": 0.39, "mean_states_per_eV_per_atom_in_ranges_from_the_fermi_level": {"−1.5 to 0 eV": 0.41, "−0.3 to 0 eV": 0.4, "0 to 0.3 eV": 0.39, "0 to 1.5 eV": 0.42}, "shares_at_the_fermi_level_percent": {"Ga 4p": 36, "In 5p": 31, "In 5s": 16, "Ga 4s": 15, "the rest": 3}, "states_at_the_fermi_level_per_eV_per_atom_of_its_element": {"In 5s": 0.13, "In 5p": 0.24, "Ga 4s": 0.12, "Ga 4p": 0.28}}, "structure": {"cell": {"a": 3.194, "b": 3.291, "c": 4.213}, "sites": [["In", "1a", 0, 0, 0], ["Ga", "1h", 0.5, 0.5, 0.5]], "relaxed_in": "r²SCAN", "starting_structure": "a calculated one from the Alexandria database"}, "ground_state": {"method": "r²SCAN", "program": "our DFT code", "energy_above_hull_meV_per_atom": 105, "magnetic_order": "none"}, "notes_on_the_results": {"notes": ["Within 1.5 eV of the Fermi level the density of states, per eV and atom and averaged over about 0.1 eV, is highest (0.44) at +1.10 eV. Within 1.5 eV of the Fermi level it is lowest (0.39) at +0.05 eV.", "The remaining notes are on the crystal's structure and ground state.", "The crystal's structure is within 0.1 Å of space group P4/mmm.", "Another structure of this formula, one from Alexandria in space group P2_1/m, lies 44 meV per atom below the crystal."]}, "run_times": {"this_property": ["Our DFT code, r²SCAN single point with density of states (2 atoms, 1,089 k-points, 6,720-point k-mesh for the density of states): 30 s on 4 vCPUs (Intel Xeon)."]}}